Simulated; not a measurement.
{"material": "amorphous SiO₂/largely crystalline HfO₂ with an oxide layer of 75% Ti and 25% Be", "family": "dipole layers between amorphous silica and largely crystalline hafnia", "design": {"dopant": "Ti", "codopant": "Be", "share": 25}, "added_cations_1e14_per_cm2": {"Be": 1.81, "Ti": 5.44}, "method": "Learned potentials made this structure. NEP89 quenched the two films, and PET-MAD relaxed them, and then, with every mass set to 25 u, melted the middle of the stack at 5000 K, held it at 3200 K for 4.5 ps, cooled it to 1400 K in 9 ps and then to 100 K, and relaxed it. r²SCAN at 500 eV (PAW, Γ point, dipole correction) then relaxed it for up to 12 steps, towards 0.12 eV/Å. Atoms tagged 0 stayed where the potentials put them, and those tagged 2 moved as one body. The undoped stacks' and crystalline oxides' values were calculated beforehand in the DFT code, with the same PAW files. A threshold shift is the vacuum step of a blank, which is the same stack with a layer of HfO₂, less this stack's.", "check_against_measurements": "This method missed its check: for six elements, differences between mean shifts were 0.32 V off, where 0.25 was allowed and predicting no change gives 0.44. That supports a large change's direction, and not its size. The other quantities are unchecked. No measured shift was compared for Be. Measured with Ti alone, in other stacks: about +0.25 V for 1 nm of its oxide (Maeng et al., Applied Physics Letters 96, 082905, 2010).", "limits": "There is no silicon channel, gate metal or fixed charge, and the layer was put at the interface by hand. The potentials have no explicit long-range electrostatics. PET-MAD's energies favour large dipoles more than r²SCAN's do, so it probably exaggerates differences between layers. The slab's free faces can set its gap. The melt's height is fixed by an assumed volume for each oxide, which the added thickness mostly repeats.", "note": "This is one small glass. Its step scatters from glass to glass by 0.6 to 1.2 V, depending on the layer, so only the mean of many is a prediction. A state's shares are as the DFT code divides it among the atoms, and another division would give other shares.", "zero_of_the_shifts": "The blank only adds HfO₂ to HfO₂, which should shift nothing, yet its vacuum step lies 0.26 ± 0.05 V from that of the stack with no layer, for an unknown cause. So the zero of these shifts is unsure by about that much, and those from the blank were mostly more negative than the measured ones. This layer's mean shift is negative from the blank and positive from the stack with no layer, so the calculation doesn't show which way it moves a threshold.", "threshold_shift_of_all_cells_V": {"mean": -0.066, "standard_error": 0.066, "cells": 126, "mean_from_the_stack_with_no_layer": 0.199}, "r2SCAN": {"vacuum_step_hafnia_less_silica_eV": -2.405, "slab_gap_eV": 3.372, "highest_filled_state_shares": {"Si": 0.03, "O": 0.94, "Hf": 0.0, "Ti": 0.02, "Be": 0.01}, "lowest_empty_state_shares": {"Si": 0.01, "O": 0.22, "Hf": 0.05, "Ti": 0.72, "Be": 0.01}, "threshold_shift_V": 0.877, "largest_force_left_eV_per_angstrom": 0.097, "dopants": {"Be": {"effective_coordination_number": 3.47, "oxygen_bond_angstrom": 1.606, "share_of_its_oxygens_on_Si": 0.14, "share_of_its_oxygens_on_Hf": 0.43}, "Ti": {"effective_coordination_number": 4.18, "oxygen_bond_angstrom": 1.871, "share_of_its_oxygens_on_Si": 0.48, "share_of_its_oxygens_on_Hf": 0.35}}, "Si_O_Si_bridges": 42, "oxygens_on_one_Si": 12, "O_O_bonds": 0}, "structure_from_the_learned_potentials": {"cell_angstrom": [10.5, 10.5, 29.0], "elements": "Si O O O O O O O O O Si O Si O O Si Si Si O O O O Si O O O O O Si O O Si O O O Si Si O O O O O O O O Si O Si O O Si Si Si O Si Si Si Si O O Si O O Si O O O Si O O Si O O O Hf Hf Hf O O Hf Hf O O O O Hf O O O Hf O O Hf O O O Hf O O Hf Hf Hf O Hf O O O O Hf O Hf O O O Hf Hf O O O O Hf O Hf O Hf O O O O Hf O O O O O O O Hf O O O O Hf Hf Ti O O Be Ti O O O Ti O Ti O O O O O O Be O Ti O Ti", "tags": "1011111110001011000010010010010011111100010010001011111110001100110001112112111111112222111212121212212112212222211121222121221212221121112112221111111111111111111111", "positions_angstrom": [[6.224, 3.871, 12.054], [1.604, 3.578, 8.815], [8.966, 1.528, 9.96], [10.318, 4.853, 10.208], [9.969, 6.639, 12.124], [7.959, 9.582, 9.847], [7.141, 0.668, 11.686], [5.608, 4.751, 10.82], [5.285, 9.614, 10.752], [5.848, 6.997, 9.178], [1.526, 3.075, 7.282], [8.261, 9.441, 5.551], [8.234, 1.836, 11.384], [1.726, 1.472, 7.217], [8.71, 7.468, 14.204], [7.911, 8.73, 13.527], [8.939, 3.014, 6.197], [4.393, 4.19, 7.224], [9.164, 0.213, 7.674], [5.529, 4.785, 6.166], [3.064, 0.642, 10.661], [5.599, 0.946, 6.38], [9.341, 0.075, 6.056], [9.077, 9.856, 13.314], [7.541, 5.536, 7.735], [2.897, 3.779, 6.619], [3.702, 5.19, 13.241], [0.413, 10.182, 5.795], [8.28, 0.438, 8.995], [1.989, 7.049, 12.554], [4.138, 5.215, 8.457], [7.196, 8.347, 6.183], [2.129, 4.616, 11.279], [7.231, 8.504, 12.076], [0.674, 10.123, 10.385], [10.049, 0.654, 13.389], [1.307, 8.865, 9.554], [4.114, 5.793, 16.051], [1.435, 9.415, 8.035], [3.192, 10.084, 6.146], [8.231, 4.339, 5.494], [5.05, 2.856, 16.03], [5.116, 2.912, 7.92], [6.744, 0.899, 8.709], [8.462, 6.687, 9.872], [7.1, 5.345, 6.176], [7.702, 2.66, 7.221], [7.386, 6.855, 8.679], [2.87, 8.707, 9.974], [7.171, 6.848, 5.496], [1.097, 3.846, 10.318], [4.876, 5.819, 9.807], [1.491, 0.812, 11.167], [7.509, 3.248, 11.273], [3.942, 9.924, 9.924], [9.935, 6.43, 10.53], [6.866, 9.698, 11.052], [1.708, 10.411, 6.778], [7.702, 8.119, 7.713], [9.097, 1.572, 5.405], [3.606, 2.006, 15.805], [3.962, 0.864, 14.756], [4.488, 10.1, 8.375], [6.295, 1.896, 7.518], [0.469, 7.497, 9.764], [1.048, 0.511, 12.743], [5.653, 8.899, 6.201], [4.717, 10.113, 6.766], [10.487, 3.394, 6.708], [0.988, 2.328, 10.902], [2.909, 5.853, 11.974], [3.827, 6.489, 10.811], [4.698, 6.001, 23.594], [1.015, 7.872, 17.926], [5.342, 5.977, 17.548], [6.137, 9.504, 22.068], [10.226, 2.557, 18.278], [3.739, 8.806, 13.705], [1.344, 5.601, 14.656], [7.595, 0.797, 19.435], [2.358, 7.933, 19.431], [4.524, 9.259, 16.35], [6.362, 2.552, 19.929], [3.596, 2.379, 19.724], [2.256, 6.003, 23.543], [0.886, 2.503, 22.062], [9.949, 9.503, 23.594], [5.022, 0.754, 21.776], [1.472, 6.025, 19.794], [5.047, 2.619, 18.274], [9.089, 5.911, 19.693], [10.271, 7.753, 21.78], [5.147, 9.281, 18.176], [5.023, 7.752, 21.781], [4.089, 7.369, 18.562], [10.272, 4.254, 21.778], [10.096, 9.475, 17.835], [2.256, 2.504, 23.536], [0.971, 8.401, 14.263], [8.802, 4.252, 23.171], [6.14, 2.503, 22.073], [7.781, 4.317, 19.513], [9.949, 6.003, 23.594], [7.725, 7.696, 19.505], [6.671, 8.903, 14.567], [5.022, 4.252, 21.78], [2.298, 0.751, 21.581], [3.37, 1.553, 17.382], [0.888, 6.004, 22.068], [2.256, 9.507, 23.541], [3.55, 4.251, 23.168], [7.507, 2.506, 23.55], [7.55, 4.249, 21.587], [5.36, 2.655, 12.782], [2.426, 4.137, 19.479], [10.389, 5.991, 18.038], [7.55, 0.758, 21.587], [3.546, 9.736, 19.294], [7.549, 7.753, 21.586], [4.697, 9.502, 23.592], [3.55, 0.751, 23.166], [8.9, 2.529, 19.757], [6.136, 6.002, 22.07], [7.811, 3.053, 15.694], [3.551, 7.751, 23.17], [7.507, 9.506, 23.541], [6.412, 9.426, 19.942], [2.3, 4.255, 21.582], [1.135, 9.56, 19.953], [8.802, 7.752, 23.17], [9.95, 2.502, 23.591], [10.271, 0.752, 21.776], [8.854, 9.651, 19.392], [1.048, 4.184, 17.978], [4.698, 2.5, 23.595], [4.078, 4.532, 18.473], [1.066, 2.503, 19.902], [2.298, 0.795, 19.352], [7.507, 6.004, 23.543], [6.015, 0.729, 18.106], [9.029, 4.252, 17.725], [2.3, 7.753, 21.586], [0.887, 9.503, 22.066], [8.803, 0.752, 23.171], [8.323, 7.394, 16.093], [7.208, 5.883, 16.36], [6.855, 1.025, 14.672], [7.72, 4.337, 16.67], [2.958, 4.935, 14.888], [6.756, 4.392, 13.529], [9.308, 1.851, 12.575], [6.473, 6.005, 19.85], [0.2, 6.895, 13.862], [2.59, 3.152, 15.321], [8.309, 1.225, 15.734], [0.753, 0.758, 17.955], [6.524, 7.813, 17.817], [9.036, 7.589, 17.972], [6.51, 4.117, 17.878], [9.867, 6.405, 16.069], [9.954, 1.166, 14.946], [2.33, 8.266, 13.478], [8.69, 1.241, 17.619], [6.206, 2.807, 14.451], [8.864, 9.411, 16.302], [4.879, 9.704, 14.663]]}, "structure_after_r2SCAN": {"cell_angstrom": [10.5, 10.5, 29.0], "elements": "Si O O O O O O O O O Si O Si O O Si Si Si O O O O Si O O O O O Si O O Si O O O Si Si O O O O O O O O Si O Si O O Si Si Si O Si Si Si Si O O Si O O Si O O O Si O O Si O O O Hf Hf Hf O O Hf Hf O O O O Hf O O O Hf O O Hf O O O Hf O O Hf Hf Hf O Hf O O O O Hf O Hf O O O Hf Hf O O O O Hf O Hf O Hf O O O O Hf O O O O O O O Hf O O O O Hf Hf Ti O O Be Ti O O O Ti O Ti O O O O O O Be O Ti O Ti", "tags": "1011111110001011000010010010010011111100010010001011111110001100110001112112111111112222111212121212212112212222211121222121221212221121112112221111111111111111111111", "positions_angstrom": [[6.304, 3.982, 11.966], [1.604, 3.578, 8.815], [8.992, 1.55, 9.918], [10.328, 4.921, 10.185], [9.991, 6.676, 12.133], [7.966, 9.603, 9.867], [7.157, 0.771, 11.659], [5.601, 4.795, 10.767], [5.284, 9.68, 10.769], [5.848, 6.997, 9.178], [1.526, 3.075, 7.282], [8.261, 9.441, 5.551], [8.265, 1.921, 11.319], [1.726, 1.472, 7.217], [8.777, 7.711, 14.172], [7.968, 8.97, 13.516], [8.939, 3.014, 6.197], [4.393, 4.19, 7.224], [9.164, 0.213, 7.674], [5.529, 4.785, 6.166], [3.092, 0.724, 10.622], [5.599, 0.946, 6.38], [9.341, 0.075, 6.056], [9.143, 10.068, 13.288], [7.541, 5.536, 7.735], [2.897, 3.779, 6.619], [3.731, 5.288, 13.206], [0.413, 10.182, 5.795], [8.28, 0.438, 8.995], [2.029, 7.154, 12.527], [4.138, 5.215, 8.457], [7.196, 8.347, 6.183], [2.128, 4.705, 11.26], [7.242, 8.646, 12.12], [0.694, 10.204, 10.384], [10.126, 0.858, 13.336], [1.309, 8.924, 9.567], [4.193, 6.034, 15.977], [1.435, 9.415, 8.035], [3.192, 10.084, 6.146], [8.231, 4.339, 5.494], [5.106, 3.11, 15.946], [5.116, 2.912, 7.92], [6.744, 0.899, 8.709], [8.452, 6.72, 9.887], [7.1, 5.345, 6.176], [7.702, 2.66, 7.221], [7.386, 6.855, 8.679], [2.866, 8.771, 10.014], [7.171, 6.848, 5.496], [1.103, 3.915, 10.301], [4.859, 5.851, 9.776], [1.528, 0.902, 11.133], [7.549, 3.333, 11.158], [3.948, 9.974, 9.919], [9.936, 6.486, 10.532], [6.863, 9.79, 11.049], [1.708, 10.411, 6.778], [7.702, 8.119, 7.713], [9.097, 1.572, 5.405], [3.696, 2.204, 15.723], [4.094, 1.062, 14.687], [4.488, 10.1, 8.375], [6.295, 1.896, 7.518], [0.459, 7.568, 9.792], [1.119, 0.639, 12.722], [5.653, 8.899, 6.201], [4.717, 10.113, 6.766], [10.487, 3.394, 6.708], [1.007, 2.411, 10.906], [2.916, 5.938, 11.942], [3.836, 6.554, 10.779], [4.77, 6.376, 23.478], [1.124, 8.23, 17.805], [5.414, 6.324, 17.455], [6.209, 9.879, 21.952], [10.31, 2.925, 18.18], [3.779, 8.945, 13.647], [1.401, 5.77, 14.685], [7.685, 1.155, 19.321], [2.445, 8.293, 19.314], [4.549, 9.465, 16.272], [6.432, 2.914, 19.817], [3.659, 2.736, 19.603], [2.329, 6.378, 23.427], [0.959, 2.878, 21.946], [10.021, 9.878, 23.478], [5.094, 1.129, 21.66], [1.54, 6.389, 19.69], [5.124, 2.956, 18.172], [9.162, 6.26, 19.598], [10.343, 8.128, 21.664], [5.219, 9.645, 18.078], [5.095, 8.127, 21.665], [4.184, 7.719, 18.481], [10.345, 4.629, 21.662], [10.201, 9.831, 17.755], [2.329, 2.878, 23.42], [1.025, 8.556, 14.201], [8.875, 4.626, 23.055], [6.212, 2.878, 21.957], [7.85, 4.676, 19.396], [10.021, 6.377, 23.478], [7.805, 8.068, 19.393], [6.76, 9.17, 14.594], [5.094, 4.627, 21.664], [2.37, 1.126, 21.465], [3.481, 1.769, 17.306], [0.96, 6.379, 21.952], [2.329, 9.882, 23.425], [3.622, 4.625, 23.053], [7.58, 2.88, 23.434], [7.622, 4.623, 21.471], [5.443, 2.806, 12.753], [2.51, 4.502, 19.37], [10.484, 6.346, 17.949], [7.622, 1.133, 21.471], [3.62, 10.08, 19.208], [7.621, 8.127, 21.47], [4.77, 9.877, 23.476], [3.623, 1.126, 23.05], [8.98, 2.89, 19.661], [6.209, 6.376, 21.954], [7.914, 3.374, 15.632], [3.624, 8.126, 23.054], [7.579, 9.881, 23.425], [6.479, 9.793, 19.841], [2.372, 4.629, 21.466], [1.195, 9.918, 19.827], [8.874, 8.127, 23.054], [10.023, 2.876, 23.475], [10.343, 1.127, 21.66], [8.924, 10.006, 19.301], [1.152, 4.54, 17.865], [4.77, 2.875, 23.479], [4.183, 4.882, 18.41], [1.142, 2.874, 19.791], [2.38, 1.149, 19.224], [7.58, 6.379, 23.427], [6.118, 1.076, 17.989], [9.11, 4.605, 17.635], [2.372, 8.127, 21.47], [0.959, 9.878, 21.95], [8.875, 1.127, 23.055], [8.393, 7.748, 16.041], [7.291, 6.224, 16.309], [7.01, 1.32, 14.602], [7.8, 4.677, 16.582], [3.017, 5.107, 14.865], [6.882, 4.565, 13.397], [9.346, 2.011, 12.504], [6.542, 6.364, 19.73], [0.251, 7.038, 13.84], [2.638, 3.31, 15.248], [8.442, 1.564, 15.658], [0.837, 1.129, 17.85], [6.625, 8.199, 17.715], [9.151, 7.952, 17.907], [6.584, 4.44, 17.76], [9.95, 6.735, 16.007], [10.079, 1.447, 14.87], [2.374, 8.378, 13.424], [8.798, 1.566, 17.544], [6.294, 3.047, 14.382], [8.974, 9.743, 16.227], [4.911, 9.866, 14.582]]}, "run_times": ["melt and quench of 2 cells with the learned potential PET-MAD, 64 runs (166 atoms): 2,324 to 5,666 s each on 4 vCPUs (AMD EPYC, Intel Xeon).", "r²SCAN relaxation, 128 runs (166 atoms): 115 to 806 s each on 16 vCPUs (AMD EPYC, Intel Xeon).", "HSE06 single point, 4 runs (166 atoms): 637 to 804 s each on 16 vCPUs (AMD EPYC, Intel Xeon)."]}